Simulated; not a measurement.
{"material": "amorphous Si₀.₈Sc₀.₂O₁.₆₃N₀.₁₈ on monolayer WS₂", "family": "amorphous insulators on monolayer channels", "design": {"channel": "WS2", "host": "Si", "guest": "Sc", "share": 0.2, "nitrogen": 0.1}, "what": "one cell of amorphous Si₀.₈Sc₀.₂O₁.₆₃N₀.₁₈", "formula": "Sc8N8O66Si33", "method": "Quenched from the melt with the learned potential PET-MAD, which also gave the vibrations, and relaxed with its cell in r²SCAN (our DFT code). The gap with vibrations is from one snapshot, so its difference from the gap at rest is noisy. A gap is at Γ. It passes over one filled level for every 20 anions, and up to as many empty ones that are spread over fewer than ten atoms. The optical permittivity is from r²SCAN in VASP.", "check_against_measurements": {"summary": "This method failed its check, against 20 barriers for holes by photoemission on MoS₂ and WS₂ of one or more layers. A change of insulator was 1.31 eV off (root mean square), where 0.5 was allowed and predicting no change gives 1.28. The values were 1.0 eV off, and the worst, one each of TiO₂ and ZnO, 2.5 eV. Three changes of channel on silica were 0.95 eV off, against 0.57. Six conduction edges by internal photoemission were from 0.4 eV too low to 1.4 eV too high. These figures are from before hydrogen was tethered to the anions in the melt. The channel's gap, which the barrier for electrons subtracts, is unchecked, as are the density, the permittivity and the bonds.", "properties": {}}, "caveats": ["By our own rule, a cell is partly crystallised if its cations' strongest Bragg peak is over half a perfect crystal's. Glassy ones have 0.15 to 0.4 of it, and some lie between.", "The hybrid's gaps of these glasses can miss those of real films by about 2 eV either way. Silica's is 9.9 eV against a measured 8.9 (Afanas'ev and Stesmans, 2000)."], "quench_ps": 13.8, "partly_crystallised": false, "density_g_cm3": 2.487, "optical_permittivity_zz": 2.591, "gap_ev": {"r2scan": 5.003, "hse06": 6.019, "dielectric_dependent_pbe0": 8.045, "dielectric_dependent_pbe0_with_vibrations": 7.642}, "cations": {"Sc": {"anions_around": 5.25, "median_bond_angstrom": 2.075}, "Si": {"anions_around": 4.0, "median_bond_angstrom": 1.627}}, "largest_force_left_ev_angstrom": 0.033, "structure_from_learned_potential": {"lattice_angstrom": [[11.83, 0.0, 0.0], [0.0, 11.83, 0.0], [0.0, 0.0, 11.83]], "sites_fractional": [["O", 0.1209, 0.7023, 0.8072], ["Sc", 0.6453, 0.0171, 0.5228], ["N", 0.8874, 0.2778, 0.9333], ["O", 0.0066, 0.543, 0.6837], ["Si", 0.7409, 0.2661, 0.4432], ["O", 0.1837, 0.0827, 0.9826], ["Si", 0.6776, 0.0289, 0.2362], ["O", 0.7783, 0.7502, 0.6374], ["Si", 0.3111, 0.3027, 0.6097], ["O", 0.4001, 0.2408, 0.6928], ["O", 0.0516, 0.0545, 0.6092], ["Si", 0.8331, 0.376, 0.0191], ["O", 0.0017, 0.2145, 0.2159], ["Si", 0.5525, 0.8082, 0.178], ["O", 0.8041, 0.0376, 0.1853], ["O", 0.7134, 0.5572, 0.3531], ["Si", 0.0578, 0.9325, 0.5496], ["Si", 0.8903, 0.2216, 0.8038], ["N", 0.8831, 0.3008, 0.6791], ["Si", 0.1312, 0.6312, 0.1648], ["O", 0.1784, 0.1076, 0.2875], ["O", 0.1865, 0.9222, 0.8316], ["O", 0.4222, 0.8313, 0.2041], ["O", 0.6562, 0.3284, 0.34], ["O", 0.5172, 0.4716, 0.4286], ["Si", 0.8643, 0.7663, 0.5303], ["O", 0.118, 0.8442, 0.6369], ["O", 0.0585, 0.4728, 0.4756], ["Si", 0.2055, 0.9803, 0.3314], ["O", 0.703, 0.1692, 0.5237], ["O", 0.9602, 0.6703, 0.5151], ["Si", 0.917, 0.767, 0.1586], ["O", 0.3302, 0.9828, 0.384], ["O", 0.3405, 0.291, 0.4779], ["O", 0.9491, 0.4166, 0.2942], ["O", 0.6267, 0.1542, 0.2133], ["O", 0.0222, 0.695, 0.113], ["Si", 0.7305, 0.6881, 0.3204], ["Si", 0.4468, 0.1696, 0.803], ["N", 0.2577, 0.6961, 0.1309], ["O", 0.2916, 0.5264, 0.4308], ["Si", 0.3742, 0.972, 0.5131], ["Si", 0.3008, 0.8359, 0.1403], ["O", 0.4038, 0.6256, 0.6023], ["Sc", 0.0445, 0.1685, 0.9779], ["Sc", 0.0313, 0.2218, 0.5974], ["Si", 0.0731, 0.4571, 0.3389], ["O", 0.4767, 0.2586, 0.9012], ["O", 0.9622, 0.8834, 0.2173], ["O", 0.6893, 0.9431, 0.6962], ["O", 0.0859, 0.4896, 0.8768], ["Sc", 0.7592, 0.582, 0.8594], ["O", 0.7391, 0.4622, 0.97], ["O", 0.7433, 0.4964, 0.718], ["Si", 0.8968, 0.2966, 0.2507], ["Sc", 0.2048, 0.0838, 0.7223], ["O", 0.6182, 0.9308, 0.1557], ["O", 0.3958, 0.5292, 0.9927], ["O", 0.114, 0.9352, 0.424], ["O", 0.9266, 0.8872, 0.5351], ["Sc", 0.4485, 0.3629, 0.0213], ["Si", 0.3159, 0.5668, 0.0919], ["O", 0.0993, 0.5846, 0.2898], ["Si", 0.0319, 0.597, 0.8087], ["Si", 0.2701, 0.9952, 0.927], ["N", 0.7934, 0.3168, 0.152], ["N", 0.3503, 0.0681, 0.8346], ["O", 0.2955, 0.4375, 0.6394], ["O", 0.3204, 0.2936, 0.104], ["O", 0.3214, 0.7811, 0.7326], ["O", 0.8456, 0.8432, 0.0617], ["Si", 0.0682, 0.4446, 0.0029], ["O", 0.8418, 0.2317, 0.3603], ["Si", 0.6589, 0.2868, 0.1973], ["Si", 0.1878, 0.8088, 0.7504], ["N", 0.1676, 0.3535, 0.2823], ["O", 0.4901, 0.0384, 0.5281], ["O", 0.1194, 0.3214, 0.041], ["O", 0.0203, 0.1677, 0.8002], ["O", 0.0573, 0.231, 0.4358], ["Si", 0.418, 0.7555, 0.638], ["O", 0.8261, 0.6896, 0.2216], ["Si", 0.6772, 0.8036, 0.7142], ["Sc", 0.6857, 0.8483, 0.9865], ["O", 0.6728, 0.9881, 0.3632], ["Si", 0.1065, 0.2196, 0.3112], ["N", 0.1687, 0.5102, 0.0883], ["Si", 0.6468, 0.4567, 0.4147], ["O", 0.5778, 0.7467, 0.0603], ["O", 0.2096, 0.8977, 0.2214], ["O", 0.18, 0.6265, 0.5832], ["O", 0.9137, 0.6314, 0.8642], ["Si", 0.2214, 0.3743, 0.1462], ["O", 0.5695, 0.1183, 0.7567], ["O", 0.7945, 0.1217, 0.7834], ["Si", 0.7925, 0.3988, 0.6437], ["O", 0.3153, 0.9006, 0.0192], ["O", 0.9432, 0.4591, 0.0542], ["O", 0.6121, 0.7426, 0.2825], ["N", 0.7387, 0.3947, 0.5123], ["Si", 0.9005, 0.9674, 0.1233], ["O", 0.7791, 0.761, 0.4239], ["O", 0.3995, 0.837, 0.5315], ["Sc", 0.3727, 0.4077, 0.3625], ["O", 0.6665, 0.9901, 0.9142], ["O", 0.5495, 0.7712, 0.6787], ["Si", 0.6798, 0.0507, 0.7951], ["O", 0.6971, 0.7539, 0.841], ["O", 0.5638, 0.3588, 0.1408], ["O", 0.2786, 0.0139, 0.5986], ["Si", 0.2959, 0.5515, 0.5631], ["O", 0.19, 0.2437, 0.6487], ["O", 0.3372, 0.4817, 0.2003], ["Si", 0.0532, 0.5808, 0.5613], ["O", 0.964, 0.0345, 0.0314]]}, "structure_after_r2scan": {"lattice_angstrom": [[11.962, -0.126, 0.016], [-0.126, 11.534, 0.245], [0.016, 0.245, 11.886]], "sites_fractional": [["O", 0.1466, 0.6788, 0.8053], ["Sc", 0.6156, 0.0084, 0.5167], ["N", 0.8841, 0.274, 0.9377], ["O", 0.0306, 0.527, 0.6785], ["Si", 0.7336, 0.2537, 0.4514], ["O", 0.1828, 0.0919, 0.9215], ["Si", 0.6753, 0.0242, 0.2355], ["O", 0.7765, 0.7531, 0.6353], ["Si", 0.3024, 0.3191, 0.6122], ["O", 0.3776, 0.2425, 0.7028], ["O", 0.0658, 0.0535, 0.6236], ["Si", 0.8327, 0.3731, 0.0225], ["O", 0.9932, 0.2094, 0.2315], ["Si", 0.5525, 0.8015, 0.1803], ["O", 0.804, 0.038, 0.1913], ["O", 0.7117, 0.549, 0.3603], ["Si", 0.0636, 0.932, 0.5625], ["Si", 0.8786, 0.2235, 0.807], ["N", 0.8705, 0.3032, 0.681], ["Si", 0.1274, 0.634, 0.1567], ["O", 0.1755, 0.1051, 0.2932], ["O", 0.2064, 0.8988, 0.8412], ["O", 0.4237, 0.8254, 0.2067], ["O", 0.6492, 0.3165, 0.3434], ["O", 0.5079, 0.4651, 0.4201], ["Si", 0.8662, 0.7665, 0.5309], ["O", 0.1231, 0.8381, 0.6471], ["O", 0.0608, 0.4708, 0.4716], ["Si", 0.2064, 0.9757, 0.3414], ["O", 0.7119, 0.1443, 0.5303], ["O", 0.9564, 0.6646, 0.522], ["Si", 0.9138, 0.7633, 0.1589], ["O", 0.3305, 0.978, 0.3921], ["O", 0.3268, 0.2942, 0.4836], ["O", 0.9499, 0.4193, 0.2932], ["O", 0.6222, 0.1497, 0.2074], ["O", 0.0179, 0.6979, 0.1065], ["Si", 0.7321, 0.6832, 0.3231], ["Si", 0.4508, 0.1745, 0.8052], ["N", 0.2543, 0.6998, 0.123], ["O", 0.2904, 0.5325, 0.4122], ["Si", 0.3823, 0.0073, 0.5135], ["Si", 0.3008, 0.8384, 0.1499], ["O", 0.4038, 0.6607, 0.5544], ["Sc", 0.0444, 0.1688, 0.9651], ["Sc", 0.0243, 0.2212, 0.609], ["Si", 0.0738, 0.457, 0.3366], ["O", 0.4769, 0.2674, 0.8995], ["O", 0.9571, 0.8752, 0.2276], ["O", 0.674, 0.9438, 0.6942], ["O", 0.0872, 0.4663, 0.8757], ["Sc", 0.7737, 0.5824, 0.8511], ["O", 0.7443, 0.4629, 0.9674], ["O", 0.7372, 0.5019, 0.7122], ["Si", 0.8926, 0.2969, 0.2581], ["Sc", 0.2229, 0.1039, 0.7295], ["O", 0.6207, 0.9267, 0.1527], ["O", 0.3873, 0.5326, 0.986], ["O", 0.1173, 0.9318, 0.4368], ["O", 0.9332, 0.8875, 0.5434], ["Sc", 0.4452, 0.3652, 0.0235], ["Si", 0.309, 0.569, 0.0842], ["O", 0.0996, 0.5884, 0.2839], ["Si", 0.0477, 0.5802, 0.8014], ["Si", 0.2775, 0.9918, 0.9205], ["N", 0.7906, 0.3173, 0.1583], ["N", 0.3717, 0.0563, 0.835], ["O", 0.3091, 0.4597, 0.6288], ["O", 0.315, 0.2885, 0.1037], ["O", 0.3329, 0.7788, 0.7176], ["O", 0.8458, 0.8501, 0.0651], ["Si", 0.0655, 0.4365, 0.0059], ["O", 0.8382, 0.2357, 0.372], ["Si", 0.6552, 0.2866, 0.2], ["Si", 0.2028, 0.7981, 0.7508], ["N", 0.1644, 0.3505, 0.2846], ["O", 0.4843, 0.0979, 0.4968], ["O", 0.1146, 0.3116, 0.0507], ["O", 0.0057, 0.173, 0.7952], ["O", 0.0554, 0.2224, 0.4463], ["Si", 0.4347, 0.7686, 0.63], ["O", 0.822, 0.6802, 0.2197], ["Si", 0.6791, 0.8005, 0.7157], ["Sc", 0.6841, 0.8463, 0.9879], ["O", 0.6603, 0.9795, 0.3622], ["Si", 0.0993, 0.2138, 0.321], ["N", 0.164, 0.5101, 0.0844], ["Si", 0.6356, 0.4458, 0.415], ["O", 0.5763, 0.74, 0.0647], ["O", 0.2117, 0.8884, 0.2376], ["O", 0.1821, 0.6386, 0.559], ["O", 0.9305, 0.6232, 0.8471], ["Si", 0.2188, 0.3695, 0.1481], ["O", 0.5716, 0.1376, 0.7484], ["O", 0.7885, 0.1149, 0.7936], ["Si", 0.7764, 0.3967, 0.6445], ["O", 0.3088, 0.9236, 0.0383], ["O", 0.9435, 0.4566, 0.0555], ["O", 0.6138, 0.7369, 0.2862], ["N", 0.7156, 0.3809, 0.5197], ["Si", 0.9028, 0.9697, 0.1358], ["O", 0.7874, 0.7586, 0.4204], ["O", 0.4569, 0.8889, 0.5543], ["Sc", 0.3643, 0.4033, 0.3575], ["O", 0.6418, 0.9837, 0.9073], ["O", 0.5568, 0.7473, 0.687], ["Si", 0.6686, 0.0514, 0.7902], ["O", 0.7095, 0.7549, 0.8434], ["O", 0.5619, 0.3616, 0.1421], ["O", 0.2877, 0.0276, 0.6028], ["Si", 0.2995, 0.5708, 0.5387], ["O", 0.1797, 0.2659, 0.6552], ["O", 0.3324, 0.4776, 0.1919], ["Si", 0.0587, 0.5796, 0.5545], ["O", 0.9834, 0.038, 0.054]]}, "run_times": ["r²SCAN and HSE06 on the channel in our DFT code, 2 runs (3 to 12 atoms): 22 to 28 s each on 16 vCPUs (AMD EPYC, Intel Xeon).", "melt, quench and vibrations of the glass with PET-MAD, 6 runs (115 atoms): 2,435 to 3,350 s each on 4 vCPUs (AMD EPYC).", "r²SCAN relaxation of the glass in our DFT code, 6 runs (115 atoms): 192 to 335 s each on 16 vCPUs (AMD EPYC, Intel Xeon).", "levels of the glass in our DFT code, once with HSE06 and twice with dielectric-dependent PBE0, 6 runs (115 atoms): 290 to 438 s each on 16 vCPUs (AMD EPYC, Intel Xeon).", "melt and quench of the film with PET-MAD, 16 runs (138 atoms): 1,640 to 3,839 s each on 4 vCPUs (AMD EPYC).", "relaxation of the sheet on the film with PET-MAD and D3, 16 runs (174 atoms): 450 to 1,031 s each on 4 vCPUs (AMD EPYC).", "r²SCAN+rVV10 relaxation of the stack in our DFT code, 16 runs (174 atoms): 57 to 226 s each on 16 vCPUs (AMD EPYC, Intel Xeon)."]}